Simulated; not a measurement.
{"material": "amorphous SiO₂/largely crystalline HfO₂ with an oxide layer of 75% Ba and 25% Ca", "family": "dipole layers between amorphous silica and largely crystalline hafnia", "design": {"dopant": "Ca", "codopant": "Ba", "share": 75}, "added_cations_1e14_per_cm2": {"Ba": 5.44, "Ca": 1.81}, "method": "Learned potentials made this structure. NEP89 quenched the two films, and PET-MAD relaxed them, and then, with every mass set to 25 u, melted the middle of the stack at 5000 K, held it at 3200 K for 4.5 ps, cooled it to 1400 K in 9 ps and then to 100 K, and relaxed it. r²SCAN at 500 eV (PAW, Γ point, dipole correction) then relaxed it for up to 12 steps, towards 0.12 eV/Å. Atoms tagged 0 stayed where the potentials put them, and those tagged 2 moved as one body. The undoped stacks' and crystalline oxides' values were calculated beforehand in the DFT code, with the same PAW files. A threshold shift is the vacuum step of a blank, which is the same stack with a layer of HfO₂, less this stack's.", "check_against_measurements": "This method missed its check: for six elements, differences between mean shifts were 0.32 V off, where 0.25 was allowed and predicting no change gives 0.44. That supports a large change's direction, and not its size. The other quantities are unchecked. No measured shift was compared for Ba. No measured shift was compared for Ca.", "limits": "There is no silicon channel, gate metal or fixed charge, and the layer was put at the interface by hand. The potentials have no explicit long-range electrostatics. PET-MAD's energies favour large dipoles more than r²SCAN's do, so it probably exaggerates differences between layers. The slab's free faces can set its gap. The melt's height is fixed by an assumed volume for each oxide, which the added thickness mostly repeats.", "note": "This is one small glass. Its step scatters from glass to glass by 0.6 to 1.2 V, depending on the layer, so only the mean of many is a prediction. A state's shares are as the DFT code divides it among the atoms, and another division would give other shares.", "zero_of_the_shifts": "The blank only adds HfO₂ to HfO₂, which should shift nothing, yet its vacuum step lies 0.26 ± 0.05 V from that of the stack with no layer, for an unknown cause. So the zero of these shifts is unsure by about that much, and those from the blank were mostly more negative than the measured ones.", "threshold_shift_of_all_cells_V": {"mean": -1.33, "standard_error": 0.085, "cells": 128, "mean_from_the_stack_with_no_layer": -1.065}, "r2SCAN": {"vacuum_step_hafnia_less_silica_eV": 1.06, "slab_gap_eV": 3.283, "highest_filled_state_shares": {"O": 0.93, "Si": 0.0, "Hf": 0.04, "Ba": 0.02, "Ca": 0.01}, "lowest_empty_state_shares": {"O": 0.71, "Si": 0.26, "Hf": 0.0, "Ba": 0.03, "Ca": 0.0}, "threshold_shift_V": -2.426, "largest_force_left_eV_per_angstrom": 0.472, "dopants": {"Ba": {"effective_coordination_number": 5.44, "oxygen_bond_angstrom": 2.7, "share_of_its_oxygens_on_Si": 0.7, "share_of_its_oxygens_on_Hf": 0.43}, "Ca": {"effective_coordination_number": 5.7, "oxygen_bond_angstrom": 2.336, "share_of_its_oxygens_on_Si": 0.42, "share_of_its_oxygens_on_Hf": 0.92}}, "Si_O_Si_bridges": 41, "oxygens_on_one_Si": 14, "O_O_bonds": 0}, "structure_from_the_learned_potentials": {"cell_angstrom": [10.5, 10.5, 30.0], "elements": "O O O O O Si Si O Si Si Si Si O O O O O O Si O O O Si O Si Si O Si Si O O O O O O Si O O O O Si O O O O Si Si Si O O O Si Si Si O O O O O O O Si O O O Si O O Si Si O O Hf O O O Hf Hf O O O O Hf O O Hf O O Hf O Hf O O O Hf O O O O O Hf Hf O O O O O O O Hf O O O O O O O Hf Hf Hf Hf O O O O O Hf O O Hf Hf O O Hf Hf O O Hf Hf O Hf Hf O O O Ba O Ba O Ba Ca O O O O Ca Ba O Ba Ba", "tags": "0001110111010010110000111011001110100011000101001010110000100111100011111221121121211121112222111222211222222112111211222111222222121121121112211111111111111111", "positions_angstrom": [[0.65, 7.372, 8.93], [7.923, 1.244, 9.159], [8.606, 9.774, 6.146], [7.9, 7.8, 14.162], [1.956, 8.47, 12.905], [7.409, 7.22, 10.305], [7.054, 9.508, 6.588], [7.008, 5.976, 11.308], [7.777, 2.886, 9.585], [5.556, 5.912, 12.049], [3.577, 5.791, 7.521], [1.988, 10.232, 17.292], [9.646, 9.429, 8.453], [1.666, 3.479, 5.594], [9.057, 7.485, 10.402], [0.365, 2.667, 7.692], [0.11, 3.752, 12.658], [2.82, 7.988, 10.339], [6.63, 6.561, 7.324], [2.725, 1.775, 7.215], [2.504, 6.864, 6.922], [7.392, 6.573, 8.768], [4.339, 3.222, 13.344], [2.773, 10.399, 11.273], [8.622, 6.338, 14.404], [6.426, 0.661, 8.896], [5.603, 0.614, 10.282], [8.94, 3.769, 12.622], [10.016, 9.482, 6.885], [9.395, 3.806, 5.821], [8.175, 2.706, 13.465], [8.674, 3.449, 10.856], [3.45, 0.167, 16.756], [0.58, 0.2, 6.702], [5.14, 3.863, 18.353], [1.262, 1.297, 7.705], [8.175, 3.65, 8.134], [7.003, 2.709, 5.895], [6.209, 3.096, 10.097], [4.603, 6.235, 10.769], [0.353, 3.848, 6.545], [1.536, 0.612, 9.134], [5.041, 6.431, 7.612], [3.592, 2.189, 10.039], [3.737, 4.37, 6.775], [1.99, 8.929, 11.395], [5.783, 1.675, 6.204], [3.136, 2.977, 6.21], [8.76, 5.326, 13.067], [4.432, 2.27, 5.477], [4.789, 3.111, 14.823], [7.929, 3.869, 6.547], [3.062, 6.358, 10.401], [2.34, 1.204, 10.42], [6.676, 9.743, 8.161], [6.801, 7.912, 6.419], [5.627, 1.62, 7.838], [6.175, 0.134, 5.762], [6.626, 8.518, 10.676], [0.434, 5.36, 7.162], [0.163, 8.031, 6.469], [10.124, 8.435, 9.663], [0.46, 9.183, 10.825], [5.077, 4.448, 12.542], [5.307, 6.93, 13.279], [0.928, 6.899, 7.375], [2.892, 5.455, 8.952], [7.207, 5.324, 6.437], [5.067, 2.105, 10.725], [1.26, 2.573, 12.822], [2.687, 3.352, 13.157], [0.707, 10.063, 16.341], [5.419, 10.159, 16.897], [1.557, 0.111, 22.51], [10.302, 8.216, 24.52], [6.721, 6.427, 20.852], [3.751, 5.11, 17.509], [3.305, 1.527, 22.994], [3.12, 6.659, 20.944], [0.858, 1.394, 13.751], [6.806, 0.157, 24.465], [1.632, 0.818, 18.522], [10.303, 6.776, 22.997], [3.319, 4.159, 20.216], [4.962, 9.019, 18.822], [6.922, 2.403, 18.478], [5.053, 7.89, 22.707], [7.173, 9.217, 20.121], [1.399, 10.489, 20.406], [5.236, 1.06, 18.73], [5.054, 9.364, 24.095], [8.565, 5.362, 22.511], [3.304, 0.158, 24.466], [8.551, 7.888, 22.709], [1.597, 5.249, 20.365], [3.383, 1.28, 20.83], [6.563, 1.201, 16.605], [6.8, 8.216, 24.523], [5.054, 2.642, 22.703], [6.805, 5.406, 24.466], [5.054, 4.113, 24.094], [3.363, 7.828, 19.328], [10.108, 6.586, 15.024], [10.307, 5.407, 24.47], [3.304, 5.408, 24.468], [3.305, 8.218, 24.521], [8.565, 0.11, 22.511], [1.556, 5.36, 22.511], [10.306, 0.156, 24.468], [8.758, 5.273, 20.317], [8.512, 1.222, 18.791], [8.554, 2.639, 22.708], [3.124, 9.32, 20.605], [6.69, 8.21, 17.091], [5.374, 9.199, 15.102], [1.553, 7.889, 22.71], [7.091, 3.925, 20.101], [6.7, 7.642, 19.055], [3.302, 6.778, 22.996], [6.802, 6.777, 22.997], [1.554, 9.363, 24.096], [4.945, 6.398, 18.961], [8.002, 3.45, 17.289], [10.38, 1.292, 20.935], [5.059, 0.114, 22.51], [10.306, 2.966, 24.518], [8.554, 9.362, 24.096], [6.802, 2.968, 24.519], [1.557, 2.639, 22.706], [1.556, 4.112, 24.095], [8.662, 0.113, 20.384], [3.306, 2.967, 24.52], [8.377, 6.536, 18.836], [5.291, 4.875, 20.346], [6.803, 1.529, 22.995], [10.382, 6.471, 20.906], [4.368, 6.255, 15.992], [8.558, 4.112, 24.095], [5.028, 0.026, 20.41], [6.75, 1.195, 20.901], [6.06, 7.289, 15.284], [10.306, 1.526, 22.994], [5.055, 5.363, 22.509], [10.413, 4.264, 19.659], [4.85, 1.979, 12.324], [0.322, 4.667, 10.025], [2.022, 5.734, 11.421], [10.175, 9.739, 14.074], [2.114, 8.802, 18.092], [5.269, 9.474, 12.504], [6.96, 3.223, 15.322], [10.283, 9.42, 19.904], [2.204, 6.195, 18.568], [7.412, 5.655, 15.301], [1.321, 2.171, 11.2], [3.377, 2.313, 18.721], [10.389, 2.673, 17.479], [2.415, 3.786, 17.186], [10.327, 7.653, 17.65], [2.059, 6.08, 14.009]]}, "structure_after_r2SCAN": {"cell_angstrom": [10.5, 10.5, 30.0], "elements": "O O O O O Si Si O Si Si Si Si O O O O O O Si O O O Si O Si Si O Si Si O O O O O O Si O O O O Si O O O O Si Si Si O O O Si Si Si O O O O O O O Si O O O Si O O Si Si O O Hf O O O Hf Hf O O O O Hf O O Hf O O Hf O Hf O O O Hf O O O O O Hf Hf O O O O O O O Hf O O O O O O O Hf Hf Hf Hf O O O O O Hf O O Hf Hf O O Hf Hf O O Hf Hf O Hf Hf O O O Ba O Ba O Ba Ca O O O O Ca Ba O Ba Ba", "tags": "0001110111010010110000111011001110100011000101001010110000100111100011111221121121211121112222111222211222222112111211222111222222121121121112211111111111111111", "positions_angstrom": [[0.65, 7.372, 8.93], [7.923, 1.244, 9.159], [8.606, 9.774, 6.146], [8.173, 7.449, 13.75], [2.185, 8.445, 12.786], [7.448, 7.177, 10.311], [7.054, 9.508, 6.588], [7.095, 5.843, 11.208], [7.82, 2.851, 9.565], [5.612, 5.736, 11.865], [3.577, 5.791, 7.521], [2.61, 9.408, 16.809], [9.646, 9.429, 8.453], [1.666, 3.479, 5.594], [9.097, 7.481, 10.399], [0.365, 2.667, 7.692], [0.178, 3.429, 12.744], [2.889, 7.88, 10.22], [6.63, 6.561, 7.324], [2.725, 1.775, 7.215], [2.504, 6.864, 6.922], [7.392, 6.573, 8.768], [4.426, 3.144, 13.344], [2.969, 10.27, 11.084], [8.966, 6.054, 14.023], [6.426, 0.661, 8.896], [5.624, 0.591, 10.284], [9.054, 3.518, 12.487], [10.016, 9.482, 6.885], [9.395, 3.806, 5.821], [8.107, 2.572, 13.274], [8.841, 3.264, 10.76], [4.043, -0.48, 16.366], [0.58, 0.2, 6.702], [5.714, 2.977, 17.705], [1.262, 1.297, 7.705], [8.175, 3.65, 8.134], [7.003, 2.709, 5.895], [6.276, 3.055, 10.15], [4.735, 6.114, 10.56], [0.353, 3.848, 6.545], [1.536, 0.612, 9.134], [5.041, 6.431, 7.612], [3.638, 2.192, 10.124], [3.737, 4.37, 6.775], [2.131, 8.862, 11.274], [5.783, 1.675, 6.204], [3.136, 2.977, 6.21], [9.057, 5.148, 12.618], [4.432, 2.27, 5.477], [4.985, 3.273, 14.825], [7.929, 3.869, 6.547], [3.168, 6.275, 10.381], [2.419, 1.132, 10.418], [6.676, 9.743, 8.161], [6.801, 7.912, 6.419], [5.627, 1.62, 7.838], [6.175, 0.134, 5.762], [6.666, 8.462, 10.7], [0.434, 5.36, 7.162], [0.163, 8.031, 6.469], [10.15, 8.448, 9.66], [0.556, 9.137, 10.81], [5.045, 4.282, 12.33], [5.349, 6.728, 13.082], [0.928, 6.899, 7.375], [2.892, 5.455, 8.952], [7.207, 5.324, 6.437], [5.126, 2.072, 10.798], [1.358, 2.328, 12.998], [2.782, 3.154, 13.279], [1.348, 9.231, 15.835], [6.028, 9.521, 16.629], [2.146, -0.831, 22.0], [10.89, 7.274, 24.01], [7.246, 5.584, 20.338], [4.345, 4.161, 16.828], [3.893, 0.585, 22.483], [3.836, 5.672, 20.402], [0.958, 1.239, 14.056], [7.394, -0.785, 23.954], [2.174, -0.078, 18.055], [10.891, 5.834, 22.486], [3.881, 3.199, 19.721], [5.57, 8.154, 18.437], [7.524, 1.557, 18.191], [5.642, 6.948, 22.196], [7.917, 8.237, 19.592], [1.985, 9.587, 19.929], [5.812, 0.246, 18.344], [5.642, 8.422, 23.585], [9.153, 4.42, 22.0], [3.892, -0.784, 23.956], [9.139, 6.946, 22.198], [2.166, 4.312, 19.828], [3.926, 0.336, 20.324], [7.058, 0.617, 16.183], [7.388, 7.274, 24.013], [5.642, 1.7, 22.193], [7.394, 4.464, 23.955], [5.642, 3.171, 23.583], [3.96, 6.883, 18.767], [10.437, 6.355, 14.624], [10.895, 4.465, 23.96], [3.892, 4.466, 23.958], [3.893, 7.276, 24.01], [9.153, -0.832, 22.0], [2.145, 4.418, 22.001], [10.894, -0.786, 23.958], [9.331, 4.326, 19.786], [9.067, 0.269, 18.24], [9.143, 1.697, 22.198], [3.646, 8.352, 20.067], [7.269, 7.643, 16.652], [5.775, 8.704, 14.805], [2.142, 6.947, 22.199], [7.54, 3.058, 19.719], [7.296, 6.736, 18.562], [3.891, 5.836, 22.485], [7.39, 5.835, 22.486], [2.143, 8.421, 23.585], [5.529, 5.489, 18.352], [8.622, 2.744, 17.105], [10.956, 0.373, 20.424], [5.647, -0.828, 22.0], [10.894, 2.024, 24.007], [9.143, 8.42, 23.585], [7.391, 2.026, 24.009], [2.145, 1.697, 22.196], [2.145, 3.17, 23.585], [9.266, -0.799, 19.879], [3.895, 2.025, 24.01], [8.912, 5.579, 18.294], [5.753, 4.07, 19.868], [7.392, 0.587, 22.484], [10.945, 5.539, 20.356], [4.775, 5.841, 15.698], [9.146, 3.17, 23.584], [5.535, -0.883, 19.958], [7.36, 0.262, 20.368], [6.415, 6.822, 14.96], [10.894, 0.584, 22.483], [5.644, 4.421, 21.999], [10.983, 3.311, 19.178], [4.951, 1.848, 12.41], [0.248, 4.928, 10.28], [2.227, 5.676, 11.503], [10.313, 9.33, 13.936], [2.821, 7.913, 17.434], [5.282, 9.403, 12.513], [7.282, 2.883, 15.349], [10.903, 8.502, 19.39], [2.735, 5.311, 18.074], [7.839, 5.244, 14.924], [1.403, 1.852, 11.408], [3.913, 1.436, 18.22], [10.958, 1.747, 16.881], [2.877, 2.932, 16.806], [10.906, 6.838, 17.374], [2.572, 6.273, 14.095]]}, "run_times": ["melt and quench of 2 cells with the learned potential PET-MAD, 64 runs (160 atoms): 2,040 to 4,809 s each on 4 vCPUs (AMD EPYC, Intel Xeon).", "r²SCAN relaxation, 128 runs (160 atoms): 93 to 1,182 s each on 16 vCPUs (AMD EPYC, Intel Xeon).", "HSE06 single point, 4 runs (160 atoms): 399 to 710 s each on 16 vCPUs (AMD EPYC, Intel Xeon)."]}